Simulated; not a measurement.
{"formula": "HoPt2", "space_group": "Fd-3m", "property": "relaxed structure and ground state", "method": {"name": "RPBE", "program": "our DFT code", "in_general": "The crystal is relaxed with density functional theory in our DFT code, a plane-wave PAW code, using RPBE, a GGA functional, with spin. DFT starts from a learned potential's guess (PET-MAD or PET-OMat) where that lies near the starting structure, and from the starting structure too where the guess goes far. A few collinear magnetic orders are tried wherever a moment survives, and the relaxation keeps the starting symmetry unless such an order lowers it. All this is at 0 K, for perfectly ordered crystals, without zero-point energy, spin–orbit coupling, a Hubbard U or long-range dispersion forces.", "caveats": ["Holding 4f in the core can leave false steps in formation energy against La and Lu, which keep it in the valence. We haven't measured them in RPBE. A frozen 4f shell overstates the lanthanides' contraction. In our r²SCAN tests against measured cells, insulators' volumes were typically 2% too large with Pr or Nd and 1 to 2% too small with Dy to Tm, against 0.5% too large with Y, La or Lu.", "Our PAW files hold the 4f electrons of Ho in the core, as those of a trivalent ion, so its 4f moments and levels are left out unless a method treats that shell by name."]}, "notes": ["Ho is calculated as trivalent, with its 4f electrons held in the core, so their moment and levels are left out. Its PAW file is pslibrary's, regenerated by Quantum ESPRESSO 7.5's atomic code with an added f projector that was set by agreement with VASP.", "Holding 4f in the core can leave false steps in formation energy against La and Lu, which keep it in the valence. We haven't measured them in RPBE. A frozen 4f shell overstates the lanthanides' contraction. In our r²SCAN tests against measured cells, insulators' volumes were typically 2% too large with Pr or Nd and 1 to 2% too small with Dy to Tm, against 0.5% too large with Y, La or Lu."], "values": {"volume_Å3_per_atom": 19.21, "density_g_per_cm3": 16.0, "formation_energy_eV_per_atom": -1.09, "band_gap_eV": 0.0, "magnetic_order_without_4f_moments": "none"}, "structure": {"origin_choice": 2, "cell": {"a": 7.725}, "sites": [["Ho", "8a", 0.125, 0.125, 0.125], ["Pt", "16d", 0.5, 0.5, 0.5]], "relaxed_in": "RPBE", "starting_structure": "a measured one from the Crystallography Open Database", "before_relaxation": {"space_group": "Fd-3m", "origin_choice": 2, "cell": {"a": 7.586}, "sites": [["Ho", "8a", 0.125, 0.125, 0.125], ["Pt", "16d", 0.5, 0.5, 0.5]]}}, "measured": ["Measured at an unlisted temperature: a = 7.586 Å (Transactions of the Metallurgical Society of AIME 236, 1509, 1966; COD 1537883). The relaxed volume is 5.6% larger."], "notes_on_the_results": {"notes": ["Relaxed HoPt₂: space group Fd-3m, 6 atoms in the primitive cell, 19.21 Å³ per atom, 16.00 g/cm³", "Neighbours: Ho has 12 Pt at 3.20 Å and 4 Ho at 3.35 Å. Pt has 6 Pt at 2.73 Å and 6 Ho at 3.20 Å [icosahedron].", "Formation energy: −1.090 eV per atom, from hcp Ho (space group P6_3/mmc) and fcc Pt (space group Fm-3m).", "Magnetism: no moments. No lower state came from starting with parallel or opposed spins. Ho's 4f moment is left out, since its 4f electrons are held in the core.", "Band gap (RPBE): none, so it is a metal. The density of states at the Fermi level, averaged over about 0.1 eV, is 0.59 per eV per atom."]}, "run_times": {"this_calculation": ["The learned potential PET-OMat, first guess at the structure, which DFT may not use (6 atoms): 7 s on 4 vCPUs (AMD EPYC).", "Our DFT code, RPBE single point, 12 runs: from 3 s (6 atoms, 7×7×7 k-mesh, light settings) to 44 s (12 atoms, 216 k-points, spin-polarised, light settings) on 4 vCPUs (Intel Xeon), summing to 2.5 min.", "Our DFT code, RPBE relaxation (6 atoms, 7×7×7 k-mesh, 5 steps): 13 s on 4 vCPUs (Intel Xeon).", "Our DFT code, RPBE single point with band energies (6 atoms, 7×7×7 k-mesh, bands at 72 k-points): 5 s on 4 vCPUs (Intel Xeon).", "Together these used 12 vCPU-minutes."]}}